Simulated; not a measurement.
{"material": "Ca(111) on Ti₂N(111) (anti-rutile structure)", "family": "metal films on conducting carbides and nitrides", "design": {"metal": "Ca(111)", "substrate": "Ti2N(111)"}, "interface": "Ca(111) on Ti₂N(111) (anti-rutile structure)", "metal_structure": "fcc", "model": "A clean film on a clean face, at 0 K. It is strained to a common cell with at least six of its atoms to a layer, and never to a smaller one or a multiple of that, even where the two lattices match, so it usually meets the face at many different sites. The work of adhesion is the work to part them, or twice the metal's surface energy if that is less. The contact angle follows from it by the Young–Dupré equation.", "method": "r²SCAN+rVV10 with PAW at 450 eV, in the DFT code. The learned potential PET-MAD searched for the face's reconstruction and the film's placing, and DFT relaxed the lowest that it found, with the ceramic's lower half held and the film's outer layers rigid. There is no dipole correction. Each material's crystal and surface energy, and an insulator's band edges, were calculated once beforehand, and aren't among this design's timed runs.", "check_against_measurements": {"summary": "The work of adhesion was compared with published wetting, mostly read at second hand (Samsonov 1980, Xiao 1996, Nicholas 1998, Frage 2002, and others). Nearly all is of liquid drops, whose works were divided by 0.78, the median ratio of the liquids' measured tensions to the calculated surface energies. Only six pairs on these crystals were scored, too few for a verdict. Changes between Ag, Cu, Co and Ni on TiN were 0.89 J/m² off, against 1.68 for predicting none. The one change of substrate was 2.7 J/m² off, against a single doubtful angle for Co on ZrN, so the least change is supported only for a change of metal. On TiN and TiC, Ag, Cu, Co and Sn came out 0.5 to 1.2 J/m² too high. Pairs that reacted in the laboratory or were disputed were left out, though some are allowed here, such as Co on TiC. The angle was not scored, and the height is unchecked. Those six are all on the rock salt structure. Two that were found later, Cu on Mo₂C and Ag on Ti₂SnC, were missed by 0.1 and 0.2 J/m². The second was calculated to wet fully, so its value is just twice silver's surface energy. The other structures are unchecked, as are films of Sb, Bi and compounds.", "properties": {"work of adhesion": {"bar": "missed, with an error in a change of 1.30 J/m² where at most 0.45 was allowed, on 4 independent changes where 8 were needed", "least_change_taken_as_resolved": "1.5 J/m²"}}}, "work_of_adhesion_J_per_m2": 1.12, "work_to_part_J_per_m2": 1.46, "work_to_part_before_sides_relax_J_per_m2": 1.55, "work_to_part_by_PET_MAD_J_per_m2": 1.37, "given_back_as_sides_relax_J_per_m2": {"film": 0.03, "ceramic": 0.05}, "contact_angle_degrees": 0, "metal_surface_energy_J_per_m2": 0.56, "ceramic_surface_energy_mean_of_both_faces_J_per_m2": 2.54, "first_layer_above_highest_ceramic_atom_angstrom": 2.55, "first_layer_to_nearest_ceramic_atom": {"Ca–Ti": {"least_angstrom": 2.97, "mean_angstrom": 3.15, "film_atoms": 7, "film_atoms_near_the_least": 7, "near_means_within_angstrom": 0.35}, "Ca–N": {"least_angstrom": 2.62, "mean_angstrom": 3.17, "film_atoms": 7, "film_atoms_near_the_least": 3, "near_means_within_angstrom": 0.35}}, "in_the_top_angstrom_of_a_cell_of_the_bare_face": "2 N and 4 Ti", "area_angstrom2": 96.3, "film_principal_strains": [0.025, 0.0069], "angle_as_laid_between_film_shortest_in_plane_bond_and_face_shortest_repeat_degrees": 23.4, "k_mesh": [4, 2, 1], "crystals": ["Ti₂N is indexed in P42/mnm, with a = 4.925 Å, c = 3.019 Å, as DFT relaxed it. It started from the Crystallography Open Database's entry 1100031, which PET-MAD relaxed first."], "structure_relaxed_by_PET_MAD": {"cell_angstrom": [[-4.199, 5.557, 0.0], [-8.931, -11.114, 0.0], [0.0, 0.0, 30.491]], "elements": ["Ti", "Ti", "Ti", "Ti", "Ti", "Ti", "Ti", "Ti", "Ti", "N", "N", "N", "Ti", "Ti", "Ti", "N", "N", "N", "Ti", "Ti", "Ti", "N", "N", "N", "Ti", "Ti", "Ti", "Ti", "Ti", "Ti", "Ti", "Ti", "Ti", "N", "N", "N", "Ti", "Ti", "Ti", "Ti", "Ti", "Ti", "Ti", "Ti", "Ti", "N", "N", "N", "Ti", "Ti", "Ti", "N", "N", "N", "Ti", "Ti", "Ti", "Ti", "Ti", "Ti", "Ti", "Ti", "Ti", "N", "N", "N", "Ti", "Ti", "Ti", "N", "N", "N", "Ca", "Ca", "Ca", "Ca", "Ca", "Ca", "Ca", "Ca", "Ca", "Ca", "Ca", "Ca", "Ca", "Ca", "Ca", "Ca", "Ca", "Ca", "Ca", "Ca", "Ca", "Ca", "Ca", "Ca", "Ca", "Ca", "Ca", "Ca"], "positions_angstrom": [[-4.403, -3.347, 5.558], [-2.825, 2.21, 5.558], [-10.179, -3.347, 5.558], [-5.68, 2.614, 5.78], [-8.835, -8.5, 5.78], [-7.257, -2.943, 5.78], [-3.261, -0.633, 5.756], [-10.615, -6.19, 5.756], [-9.037, -0.633, 5.756], [-6.029, -4.554, 5.5], [-4.451, 1.003, 5.5], [-11.805, -4.554, 5.5], [-0.312, -0.209, 5.914], [-7.666, -5.766, 5.914], [-6.088, -0.209, 5.914], [-3.154, -2.378, 6.795], [-10.508, -7.935, 6.795], [-8.931, -2.378, 6.795], [-5.968, -4.508, 7.736], [-4.391, 1.049, 7.736], [-11.745, -4.508, 7.736], [-0.282, -0.206, 7.95], [-7.636, -5.763, 7.95], [-6.059, -0.206, 7.95], [-7.281, 1.461, 7.94], [-1.505, 1.461, 7.94], [-8.859, -4.095, 7.94], [-4.805, -1.84, 7.915], [-3.228, 3.717, 7.915], [-6.383, -7.396, 7.915], [-1.933, -1.424, 8.15], [-9.287, -6.981, 8.15], [-7.709, -1.424, 8.15], [-4.732, -3.576, 9.091], [-3.155, 1.981, 9.091], [-10.509, -3.576, 9.091], [-0.141, -0.201, 10.009], [-7.472, -5.766, 10.015], [-5.906, -0.227, 10.022], [-4.594, -5.197, 10.388], [-3.016, 0.37, 10.382], [-10.369, -5.195, 10.349], [-6.45, -3.074, 10.158], [-4.88, 2.489, 10.141], [-8.03, -8.631, 10.127], [-1.839, -1.359, 10.247], [-9.186, -6.919, 10.206], [-7.615, -1.371, 10.26], [-3.582, -2.481, 10.428], [-10.929, -8.052, 10.378], [-9.356, -2.496, 10.427], [-6.42, -4.667, 11.4], [-4.864, 0.883, 11.383], [-12.211, -4.658, 11.363], [-1.703, -1.38, 12.277], [-9.089, -6.976, 12.19], [-7.536, -1.435, 12.312], [-4.381, -0.677, 12.626], [-11.765, -6.273, 12.504], [-6.02, -6.271, 12.62], [-6.671, 1.308, 12.33], [-9.806, -9.77, 12.37], [-8.227, -4.26, 12.339], [-3.408, -2.465, 12.635], [-10.799, -8.026, 12.553], [-9.245, -2.502, 12.652], [-5.18, -3.499, 12.674], [-3.649, 2.077, 12.598], [-10.994, -3.559, 12.653], [-2.601, 0.332, 12.743], [-9.952, -5.289, 12.686], [-8.394, 0.286, 12.731], [-13.361, 2.537, 15.21], [-9.924, 0.798, 15.549], [-12.49, -5.638, 15.427], [-12.864, -1.658, 15.195], [-15.609, -8.124, 15.116], [-15.98, -4.302, 15.339], [-19.283, -6.348, 15.321], [-10.665, -1.446, 18.592], [-11.207, 2.577, 18.643], [-13.806, -3.811, 18.589], [-14.284, 0.158, 18.534], [-16.938, -6.256, 18.547], [-17.49, -2.254, 18.542], [-16.44, -10.175, 18.598], [-12.029, 0.368, 21.788], [-8.354, -1.219, 21.788], [-15.18, -2.013, 21.788], [-11.505, -3.601, 21.788], [-18.332, -4.395, 21.788], [-14.657, -5.982, 21.788], [-17.808, -8.364, 21.788], [-13.428, 2.221, 24.992], [-9.753, 0.633, 24.992], [-12.381, -5.718, 24.992], [-12.905, -1.749, 24.992], [-15.533, -8.099, 24.992], [-16.056, -4.13, 24.992], [-19.208, -6.512, 24.992]]}, "structure_relaxed_by_DFT": {"cell_angstrom": [[-4.199, 5.557, 0.0], [-8.931, -11.114, 0.0], [0.0, 0.0, 30.491]], "elements": ["Ti", "Ti", "Ti", "Ti", "Ti", "Ti", "Ti", "Ti", "Ti", "N", "N", "N", "Ti", "Ti", "Ti", "N", "N", "N", "Ti", "Ti", "Ti", "N", "N", "N", "Ti", "Ti", "Ti", "Ti", "Ti", "Ti", "Ti", "Ti", "Ti", "N", "N", "N", "Ti", "Ti", "Ti", "Ti", "Ti", "Ti", "Ti", "Ti", "Ti", "N", "N", "N", "Ti", "Ti", "Ti", "N", "N", "N", "Ti", "Ti", "Ti", "Ti", "Ti", "Ti", "Ti", "Ti", "Ti", "N", "N", "N", "Ti", "Ti", "Ti", "N", "N", "N", "Ca", "Ca", "Ca", "Ca", "Ca", "Ca", "Ca", "Ca", "Ca", "Ca", "Ca", "Ca", "Ca", "Ca", "Ca", "Ca", "Ca", "Ca", "Ca", "Ca", "Ca", "Ca", "Ca", "Ca", "Ca", "Ca", "Ca", "Ca"], "positions_angstrom": [[-4.403, -3.347, 5.558], [-2.825, 2.21, 5.558], [-10.179, -3.347, 5.558], [-5.68, 2.614, 5.78], [-8.835, -8.5, 5.78], [-7.257, -2.943, 5.78], [-3.261, -0.633, 5.756], [-10.615, -6.19, 5.756], [-9.037, -0.633, 5.756], [-6.029, -4.554, 5.5], [-4.451, 1.003, 5.5], [-11.805, -4.554, 5.5], [-0.312, -0.209, 5.914], [-7.666, -5.766, 5.914], [-6.088, -0.209, 5.914], [-3.154, -2.378, 6.795], [-10.508, -7.935, 6.795], [-8.931, -2.378, 6.795], [-5.968, -4.508, 7.736], [-4.391, 1.049, 7.736], [-11.745, -4.508, 7.736], [-0.282, -0.206, 7.95], [-7.636, -5.763, 7.95], [-6.059, -0.206, 7.95], [-7.281, 1.461, 7.94], [-1.505, 1.461, 7.94], [-8.859, -4.095, 7.94], [-4.805, -1.84, 7.915], [-3.228, 3.717, 7.915], [-6.383, -7.396, 7.915], [-1.933, -1.424, 8.15], [-9.287, -6.981, 8.15], [-7.709, -1.424, 8.15], [-4.732, -3.576, 9.091], [-3.155, 1.981, 9.091], [-10.509, -3.576, 9.091], [-0.162, -0.187, 10.014], [-7.498, -5.754, 10.015], [-5.935, -0.206, 10.018], [-4.628, -5.236, 10.353], [-3.054, 0.322, 10.328], [-10.403, -5.236, 10.322], [-6.436, -3.074, 10.167], [-4.868, 2.484, 10.152], [-8.019, -8.636, 10.147], [-1.845, -1.372, 10.221], [-9.192, -6.934, 10.197], [-7.625, -1.384, 10.241], [-3.555, -2.543, 10.415], [-10.905, -8.098, 10.375], [-9.338, -2.543, 10.421], [-6.409, -4.682, 11.392], [-4.848, 0.857, 11.374], [-12.194, -4.683, 11.37], [-1.714, -1.417, 12.234], [-9.092, -7.007, 12.197], [-7.532, -1.47, 12.289], [-4.401, -0.742, 12.581], [-11.784, -6.328, 12.491], [-6.035, -6.341, 12.559], [-6.645, 1.264, 12.35], [-9.784, -9.799, 12.382], [-8.211, -4.302, 12.338], [-3.402, -2.513, 12.647], [-10.809, -8.076, 12.568], [-9.242, -2.555, 12.654], [-5.173, -3.564, 12.66], [-3.647, 2.006, 12.577], [-10.999, -3.616, 12.667], [-2.608, 0.285, 12.779], [-9.969, -5.326, 12.713], [-8.41, 0.24, 12.739], [-13.331, 2.398, 15.206], [-9.879, 0.735, 15.517], [-12.494, -5.607, 15.508], [-12.8, -1.747, 15.282], [-15.556, -8.115, 15.126], [-16.015, -4.263, 15.354], [-19.258, -6.398, 15.339], [-10.625, -1.468, 18.547], [-11.177, 2.563, 18.604], [-13.806, -3.79, 18.578], [-14.257, 0.156, 18.512], [-16.861, -6.255, 18.478], [-17.47, -2.265, 18.529], [-16.398, -10.171, 18.56], [-12.028, 0.376, 21.73], [-8.352, -1.212, 21.73], [-15.179, -2.006, 21.73], [-11.504, -3.593, 21.73], [-18.331, -4.387, 21.73], [-14.656, -5.975, 21.73], [-17.807, -8.356, 21.73], [-13.427, 2.228, 24.934], [-9.752, 0.641, 24.934], [-12.38, -5.71, 24.934], [-12.904, -1.741, 24.934], [-15.532, -8.092, 24.934], [-16.055, -4.122, 24.934], [-19.207, -6.504, 24.934]]}, "work_of_adhesion_is_capped": "The calculated work to part is larger than the metal's own work of cohesion, so the work of adhesion is the latter. The work to part is the interface's, and a margin of under about 0.1 J/m² doesn't settle which would break first.", "run_times": ["search of a film's placings with PET-MAD (100 atoms): 55 s on 16 vCPUs (Intel Xeon).", "r²SCAN+rVV10 relaxation of a slab, 5 runs (28 to 100 atoms): 33 to 176 s each on 16 vCPUs (AMD EPYC, Intel Xeon)."]}